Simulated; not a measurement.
{"material": "amorphous SiO₂/largely crystalline HfO₂ with an oxide layer of 75% Yb and 25% In", "family": "dipole layers between amorphous silica and largely crystalline hafnia", "design": {"dopant": "Yb", "codopant": "In", "share": 25}, "added_cations_1e14_per_cm2": {"In": 1.81, "Yb": 5.44}, "method": "Learned potentials made this structure. NEP89 quenched the two films, and PET-MAD relaxed them, and then, with every mass set to 25 u, melted the middle of the stack at 5000 K, held it at 3200 K for 4.5 ps, cooled it to 1400 K in 9 ps and then to 100 K, and relaxed it. r²SCAN in VASP at 420 eV (PAW, Γ point, dipole correction) then relaxed it for up to 12 steps, towards 0.12 eV/Å. Atoms tagged 0 stayed where the potentials put them, and those tagged 2 moved as one body. A threshold shift is the vacuum step of a blank, which is the same stack with a layer of HfO₂, less this stack's. The learned potential is poor for open 4f shells, so it melted Lu in place of Yb, and only the DFT relaxation tells the two apart. There Yb is trivalent, with its 4f electrons held in the core, so their levels are left out of the gap. Our DFT code has no PAW file of Eu, Gd or Yb with 4f in the core, so VASP calculated these cells. The undoped ones are our DFT code's.", "check_against_measurements": "This method missed its check: for six elements, differences between mean shifts were 0.32 V off, where 0.25 was allowed and predicting no change gives 0.44. That supports a large change's direction, and not its size. The other quantities are unchecked. No measured shift was compared for In. No measured shift was compared for Yb.", "limits": "There is no silicon channel, gate metal or fixed charge, and the layer was put at the interface by hand. The potentials have no explicit long-range electrostatics. PET-MAD's energies favour large dipoles more than r²SCAN's do, so it probably exaggerates differences between layers. The slab's free faces can set its gap. The melt's height is fixed by an assumed volume for each oxide, which the added thickness mostly repeats.", "note": "This is one small glass. Its step scatters from glass to glass by 0.6 to 1.2 V, depending on the layer, so only the mean of many is a prediction. A state's shares are of its weight inside VASP's PAW spheres, and another division would give other shares.", "zero_of_the_shifts": "The blank only adds HfO₂ to HfO₂, which should shift nothing, yet its vacuum step lies 0.26 ± 0.05 V from that of the stack with no layer, for an unknown cause. So the zero of these shifts is unsure by about that much, and those from the blank were mostly more negative than the measured ones. This layer's mean shift is negative from the blank and positive from the stack with no layer, so the calculation doesn't show which way it moves a threshold.", "threshold_shift_of_all_cells_V": {"mean": -0.165, "standard_error": 0.072, "cells": 125, "mean_from_the_stack_with_no_layer": 0.103}, "r2SCAN": {"vacuum_step_hafnia_less_silica_eV": -1.246, "slab_gap_eV": 3.964, "highest_filled_state_shares": {"O": 0.94, "Si": 0.0, "Hf": 0.05, "Yb": 0.01, "In": 0.0}, "lowest_empty_state_shares": {"O": 0.41, "Si": 0.03, "Hf": 0.09, "Yb": 0.07, "In": 0.41}, "threshold_shift_V": -0.583, "largest_force_left_eV_per_angstrom": 0.09, "dopants": {"In": {"effective_coordination_number": 4.5, "oxygen_bond_angstrom": 2.113, "share_of_its_oxygens_on_Si": 0.7, "share_of_its_oxygens_on_Hf": 0.4}, "Yb": {"effective_coordination_number": 5.22, "oxygen_bond_angstrom": 2.193, "share_of_its_oxygens_on_Si": 0.62, "share_of_its_oxygens_on_Hf": 0.55}}, "Si_O_Si_bridges": 36, "oxygens_on_one_Si": 24, "O_O_bonds": 0}, "structure_from_the_learned_potentials": {"cell_angstrom": [10.5, 10.5, 29.0], "elements": "O O Si O O Si O O O O Si Si O Si O O Si Si Si O Si O O O Si Si O O O O Si Si O O O O Si O O O O O Si O Si Si O Si O O O O Si O O O O O O O O Si O Si Si Si O O Si O O O O O Hf O O O O O O Hf Hf Hf Hf O Hf Hf O O O O O O O Hf O Hf O O O O O O Hf O Hf Hf O O Hf O Hf O O O O O Hf Hf Hf O O Hf O O O Hf O O O Hf Hf O O Hf O O O O Hf Hf O O Yb Yb O O O O Yb O O O Yb Yb In O O In Yb O O O", "tags": "10011100110111100111001010010100011010000001010000110001011001111111010121122121211112211111222221211221122211222122111111112222111221221211222211111111111111111111", "positions_angstrom": [[1.402, 5.813, 11.872], [4.109, 6.675, 7.4], [1.584, 4.051, 7.924], [3.617, 6.405, 14.137], [4.939, 4.272, 10.886], [0.635, 4.941, 10.637], [2.352, 7.379, 5.647], [8.678, 5.124, 7.541], [5.652, 2.023, 12.274], [8.711, 3.11, 9.525], [1.629, 8.667, 6.368], [2.458, 4.409, 16.746], [10.396, 9.748, 9.783], [1.367, 9.252, 9.419], [7.041, 9.742, 15.912], [1.655, 8.47, 7.994], [7.398, 9.168, 8.457], [3.642, 0.552, 16.335], [5.088, 6.059, 14.783], [9.146, 7.993, 14.795], [3.836, 0.393, 6.226], [2.869, 3.189, 7.456], [2.333, 0.882, 15.481], [0.127, 3.354, 7.76], [0.655, 7.246, 11.224], [7.943, 5.652, 6.177], [7.91, 9.407, 5.357], [7.462, 4.696, 11.069], [6.96, 10.434, 7.537], [1.818, 8.148, 10.569], [5.672, 6.67, 7.82], [6.789, 10.482, 5.916], [5.194, 10.15, 5.675], [2.267, 0.076, 9.594], [10.231, 10.396, 13.697], [5.534, 3.272, 6.582], [8.578, 3.54, 11.056], [0.074, 8.82, 5.88], [6.182, 8.06, 8.516], [6.534, 6.389, 6.489], [7.602, 4.289, 5.304], [2.514, 9.981, 5.974], [3.943, 3.288, 6.226], [3.907, 1.987, 10.231], [9.007, 8.393, 6.082], [10.373, 9.053, 14.784], [3.984, 0.674, 7.831], [2.973, 6.073, 6.394], [8.116, 2.613, 7.207], [3.692, 1.853, 5.472], [7.248, 10.327, 12.448], [1.635, 4.258, 9.58], [9.042, 3.619, 8.055], [3.614, 4.779, 5.572], [7.008, 1.477, 5.271], [5.879, 6.805, 11.093], [8.846, 6.849, 5.53], [10.433, 6.29, 10.063], [6.631, 2.511, 19.836], [8.65, 8.45, 7.681], [5.913, 5.393, 8.788], [3.793, 0.547, 9.442], [8.276, 2.197, 11.945], [7.094, 1.401, 12.788], [4.465, 2.859, 11.451], [6.066, 5.358, 10.463], [10.098, 8.023, 12.104], [3.521, 3.171, 12.743], [7.038, 2.917, 6.041], [7.709, 9.424, 10.017], [1.665, 5.462, 7.146], [1.327, 8.416, 14.762], [0.374, 5.982, 23.722], [3.765, 7.697, 18.175], [2.423, 4.149, 19.699], [8.014, 7.723, 21.714], [5.294, 0.728, 21.908], [6.275, 4.31, 18.026], [8.059, 2.471, 23.668], [8.835, 0.76, 18.086], [0.369, 2.482, 23.727], [2.388, 7.721, 19.608], [7.806, 7.694, 19.568], [0.576, 1.482, 14.822], [10.372, 9.514, 18.27], [0.367, 9.484, 23.729], [6.766, 4.222, 23.295], [5.128, 5.977, 18.363], [9.152, 9.418, 19.965], [3.554, 0.756, 17.987], [0.844, 3.085, 13.865], [3.893, 5.9, 20.059], [8.014, 4.22, 21.71], [8.058, 9.468, 23.674], [5.293, 4.228, 21.905], [1.516, 7.733, 23.3], [0.044, 0.73, 21.911], [2.343, 0.752, 19.655], [2.764, 7.739, 21.713], [1.379, 5.898, 19.554], [6.588, 9.363, 19.828], [8.014, 0.719, 21.715], [5.293, 7.731, 21.907], [8.933, 7.744, 17.772], [5.115, 9.417, 18.361], [0.042, 7.732, 21.913], [4.178, 2.478, 22.194], [6.765, 7.723, 23.298], [6.247, 7.199, 14.694], [7.085, 1.798, 14.361], [1.514, 0.732, 23.303], [8.063, 5.967, 23.668], [9.43, 2.477, 22.197], [6.342, 7.714, 17.848], [5.617, 2.476, 23.722], [2.81, 9.484, 23.673], [3.885, 9.554, 20.002], [9.113, 2.432, 20.05], [7.733, 4.264, 19.562], [7.546, 7.946, 15.98], [10.227, 2.428, 18.322], [4.64, 6.1, 16.361], [1.325, 9.468, 19.864], [7.582, 0.719, 19.665], [2.765, 4.23, 21.709], [2.815, 5.983, 23.663], [2.812, 2.486, 23.671], [9.432, 5.976, 22.196], [1.124, 7.948, 17.873], [3.074, 3.742, 15.438], [3.807, 2.496, 20.02], [9.428, 9.479, 22.2], [6.763, 0.723, 23.3], [6.18, 0.645, 18.12], [5.621, 5.976, 23.719], [4.182, 5.979, 22.191], [6.622, 6.044, 19.809], [0.044, 4.227, 21.911], [9.162, 6.077, 19.993], [0.924, 0.742, 18.141], [1.519, 4.23, 23.298], [4.177, 9.48, 22.198], [5.616, 9.476, 23.726], [2.764, 0.737, 21.716], [6.038, 8.863, 11.196], [2.827, 7.637, 15.995], [10.12, 9.954, 16.158], [1.69, 5.776, 16.349], [3.602, 4.362, 17.969], [4.808, 1.662, 16.04], [5.136, 2.504, 18.299], [1.234, 2.519, 19.894], [4.114, 9.506, 16.305], [10.09, 4.001, 11.429], [10.405, 6.018, 18.036], [9.34, 9.865, 11.542], [4.958, 2.876, 14.445], [4.771, 10.032, 10.185], [9.146, 4.207, 18.102], [8.135, 0.888, 16.05], [2.238, 4.654, 13.632], [1.294, 3.704, 17.669], [5.741, 4.686, 14.264], [9.773, 2.189, 16.143]]}, "structure_after_r2SCAN": {"cell_angstrom": [10.5, 10.5, 29.0], "elements": "O O Si O O Si O O O O Si Si O Si O O Si Si Si O Si O O O Si Si O O O O Si Si O O O O Si O O O O O Si O Si Si O Si O O O O Si O O O O O O O O Si O Si Si Si O O Si O O O O O Hf O O O O O O Hf Hf Hf Hf O Hf Hf O O O O O O O Hf O Hf O O O O O O Hf O Hf Hf O O Hf O Hf O O O O O Hf Hf Hf O O Hf O O O Hf O O O Hf Hf O O Hf O O O O Hf Hf O O Yb Yb O O O O Yb O O O Yb Yb In O O In Yb O O O", "tags": "10011100110111100111001010010100011010000001010000110001011001111111010121122121211112211111222221211221122211222122111111112222111221221211222211111111111111111111", "positions_angstrom": [[1.268, 5.916, 11.809], [4.109, 6.675, 7.4], [1.584, 4.051, 7.924], [3.339, 6.429, 13.967], [4.813, 4.345, 10.842], [0.548, 5.034, 10.56], [2.352, 7.379, 5.647], [8.678, 5.124, 7.541], [5.555, 2.1, 12.153], [8.683, 3.124, 9.52], [1.629, 8.667, 6.368], [2.144, 4.408, 16.568], [10.334, 9.826, 9.689], [1.312, 9.306, 9.375], [6.744, 9.776, 15.797], [1.655, 8.47, 7.994], [7.398, 9.168, 8.457], [3.366, 0.556, 16.142], [4.826, 6.123, 14.595], [8.808, 8.071, 14.598], [3.836, 0.393, 6.226], [2.869, 3.189, 7.456], [2.083, 0.869, 15.248], [0.127, 3.354, 7.76], [0.526, 7.334, 11.157], [7.943, 5.652, 6.177], [7.91, 9.407, 5.357], [7.366, 4.692, 11.066], [6.96, 10.434, 7.537], [1.722, 8.232, 10.563], [5.672, 6.67, 7.82], [6.789, 10.482, 5.916], [5.194, 10.15, 5.675], [2.215, 0.119, 9.559], [10.001, 10.444, 13.546], [5.534, 3.272, 6.582], [8.516, 3.582, 11.04], [0.074, 8.82, 5.88], [6.182, 8.06, 8.516], [6.534, 6.389, 6.489], [7.602, 4.289, 5.304], [2.514, 9.981, 5.974], [3.943, 3.288, 6.226], [3.836, 2.041, 10.129], [9.007, 8.393, 6.082], [10.077, 9.08, 14.61], [3.984, 0.674, 7.831], [2.973, 6.073, 6.394], [8.116, 2.613, 7.207], [3.692, 1.853, 5.472], [7.142, 10.404, 12.398], [1.593, 4.313, 9.574], [9.042, 3.619, 8.055], [3.614, 4.779, 5.572], [7.008, 1.477, 5.271], [5.814, 6.825, 11.08], [8.846, 6.849, 5.53], [10.355, 6.376, 9.957], [6.285, 2.529, 19.621], [8.65, 8.45, 7.681], [5.913, 5.393, 8.788], [3.747, 0.57, 9.426], [8.217, 2.231, 11.915], [6.969, 1.478, 12.7], [4.346, 2.916, 11.362], [5.994, 5.379, 10.454], [9.941, 8.116, 11.996], [3.35, 3.176, 12.625], [7.038, 2.917, 6.041], [7.642, 9.454, 10.018], [1.665, 5.462, 7.146], [1.017, 8.415, 14.604], [-0.018, 5.989, 23.492], [3.428, 7.692, 17.978], [2.068, 4.157, 19.491], [7.622, 7.73, 21.484], [4.902, 0.735, 21.679], [5.943, 4.324, 17.819], [7.666, 2.479, 23.438], [8.497, 0.786, 17.903], [-0.024, 2.489, 23.498], [2.038, 7.726, 19.395], [7.456, 7.696, 19.358], [0.33, 1.509, 14.665], [10.04, 9.519, 18.086], [-0.025, 9.492, 23.499], [6.374, 4.23, 23.065], [4.8, 5.988, 18.171], [8.79, 9.422, 19.749], [3.191, 0.798, 17.772], [0.625, 3.081, 13.687], [3.536, 5.915, 19.852], [7.622, 4.228, 21.48], [7.666, 9.476, 23.444], [4.901, 4.235, 21.675], [1.124, 7.74, 23.07], [-0.348, 0.737, 21.682], [1.987, 0.765, 19.436], [2.372, 7.746, 21.483], [1.036, 5.902, 19.328], [6.237, 9.346, 19.639], [7.622, 0.727, 21.486], [4.901, 7.738, 21.677], [8.602, 7.756, 17.558], [4.787, 9.394, 18.188], [-0.351, 7.74, 21.683], [3.786, 2.486, 21.965], [6.372, 7.731, 23.068], [5.941, 7.302, 14.471], [6.908, 1.896, 14.266], [1.122, 0.74, 23.073], [7.671, 5.974, 23.439], [9.037, 2.484, 21.967], [6.015, 7.722, 17.659], [5.225, 2.483, 23.492], [2.418, 9.491, 23.443], [3.516, 9.56, 19.784], [8.75, 2.446, 19.842], [7.386, 4.268, 19.345], [7.232, 7.99, 15.807], [9.896, 2.447, 18.139], [4.379, 6.146, 16.173], [0.973, 9.474, 19.648], [7.218, 0.726, 19.457], [2.373, 4.238, 21.479], [2.423, 5.99, 23.434], [2.42, 2.493, 23.441], [9.039, 5.984, 21.966], [0.789, 7.952, 17.672], [2.814, 3.732, 15.291], [3.437, 2.51, 19.808], [9.035, 9.487, 21.97], [6.371, 0.73, 23.07], [5.794, 0.633, 17.986], [5.229, 5.984, 23.489], [3.79, 5.987, 21.961], [6.274, 6.049, 19.601], [-0.349, 4.235, 21.681], [8.806, 6.09, 19.77], [0.57, 0.752, 17.959], [1.127, 4.238, 23.068], [3.785, 9.487, 21.968], [5.224, 9.483, 23.496], [2.372, 0.744, 21.486], [5.966, 8.881, 11.227], [2.528, 7.634, 15.809], [9.824, 9.983, 15.986], [1.392, 5.776, 16.143], [3.281, 4.397, 17.788], [4.556, 1.65, 15.875], [4.789, 2.514, 18.109], [0.876, 2.533, 19.691], [3.823, 9.504, 16.135], [10.01, 4.112, 11.383], [10.061, 6.03, 17.83], [9.239, 9.981, 11.422], [4.765, 2.927, 14.343], [4.707, 10.069, 10.213], [8.818, 4.216, 17.905], [7.903, 0.897, 15.869], [2.023, 4.638, 13.49], [0.977, 3.709, 17.486], [5.51, 4.75, 14.112], [9.547, 2.222, 15.986]]}, "run_times": ["melt and quench of 2 cells with the learned potential PET-MAD, 64 runs (164 atoms): 4,088 to 6,541 s each on 4 vCPUs (AMD EPYC).", "r²SCAN relaxation in VASP, 127 runs (164 atoms): 902 to 9,894 s each on 16 vCPUs (AMD EPYC, Intel Xeon).", "HSE06 single point in VASP, 4 runs (164 atoms): 1,234 to 2,274 s each on 16 vCPUs (AMD EPYC).", "r²SCAN relaxation in VASP, with no result as it passed its time limit: 24,004 s on 16 vCPUs (AMD EPYC)."]}